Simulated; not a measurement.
{"formula": "AgMoF6", "space_group": "P-1", "property": "magnetic ground state among collinear orders", "method": {"name": "r²SCAN+U (U = 2.7 eV on Mo)", "program": "dft", "known_error": "On oxides and halides with a U in our tests, it told rightly whether a magnet has a net moment or is an antiferromagnet in 158 of 184, missed measured ordered moments by 0.3 μB on average, and gave an order to 10 of 11 that really have none. Its competing phases and elements may have used any of our builds. Put on one zero, their energies agreed within 0.13 meV per atom in nine of ten, but about one magnetic run in fifty ended in another state."}, "notes": ["The moments are spins alone, and a site's is that within a sphere whose radius is about 0.4 of its atom's shortest bond. That holds only a third to three quarters of a 4d or 5d ion's spin.", "A label such as F2 counts that element's sites, in the structure's order.", "The gap in r²SCAN+U may be too narrow, but a U on Mo or W can also open a gap in a crystal that is really a metal.", "A U can give moments to a compound with one d electron that really has none, as it does the metal SrVO₃, and VO₂, whose ions really pair.", "With a U, an order of the d orbitals can distort a crystal far more than it really does."], "caution": "Some of these results are doubtful; see the notes after them.", "values": {"magnetic_order": "ferromagnetic", "kind_of_order_is_decided_in_this_method": false, "net_moment_μB_per_formula_unit": 1.0, "magnetisation_T": 0.094, "site_moments_μB": {"Mo": 0.54, "F2": 0.03}, "list_of_orders": [{"order": "spins opposed in all of the Mo–Mo pairs at 5.11 Å, none at 5.25 Å and all at 6.09 Å", "energy_meV_per_magnetic_atom": -0.2}, {"order": "spins opposed in none of the Mo–Mo pairs at 5.11 Å, all at 5.25 Å and all at 6.09 Å", "energy_meV_per_magnetic_atom": -0.1}, {"order": "spins opposed in all of the Mo–Mo pairs at 5.11 Å, all at 5.25 Å and all at 6.09 Å", "energy_meV_per_magnetic_atom": -0.1}, {"order": "spins opposed in all of the Mo–Mo pairs at 5.11 Å, none at 5.25 Å and none at 6.09 Å", "energy_meV_per_magnetic_atom": -0.1}, {"order": "parallel spins", "energy_meV_per_magnetic_atom": 0}]}, "structure": {"cell": {"a": 5.11, "b": 5.252, "c": 6.049, "alpha": 64.77, "beta": 65.17, "gamma": 61.33}, "sites": [["Ag", "1a", 0, 0, 0], ["Mo", "1h", 0.5, 0.5, 0.5], ["F", "2i", 0.1225, 0.448, 0.7114], ["F", "2i", 0.287, 0.8678, 0.2821], ["F", "2i", 0.4367, 0.7166, 0.709]], "relaxed_in": "r²SCAN+U (U = 2.7 eV on Mo)", "starting_structure": "a calculated one from the Open Quantum Materials Database"}, "ground_state": {"method": "r²SCAN+U", "program": "dft", "energy_above_hull_meV_per_atom": 0}, "notes_on_the_results": {"notes": ["By their coarse meshes of k-points, the list's energies can be several meV off.", "The lowest orders that were compared lie within 1 meV per magnetic atom of each other, so in this method the crystal would order only below about 10 K, if at all, unless other pairs of spins couple more strongly.", "The crystal's relaxation began in space group R-3 with 8 atoms in the primitive cell, and didn't keep that symmetry.", "The magnetic order is undecided, since the lowest states are too close to rank with confidence. One of them has opposed spins and no net moment, and the values are for another.", "No state is clearly lower than this one, of those found from 13 collinear starts. The list's distances and energies, per Mo, are from rougher runs with fewer k-points, on the structure relaxed from parallel spins. With the full k-points, and relaxed only where that promised a gain, the best other state lies 0.2 meV per Mo lower. That is so slight that parallel spins are shown by convention. The gap depends on the order: in r²SCAN+U and on the same k-points, another state, with opposed spins and no net moment, has a gap that is 0.25 eV wider. The list leaves out further states, from +0.1 up.", "The electrons with a U may settle in several states, and this is the lowest that a search found in this cell. The orbitals with a U have less symmetry than the starting structure, and the atoms were free to follow. A run that starts from free atoms' orbitals, with high parallel spins, ends instead in a metal. That lies 36 meV per atom above the lowest state that a search of the orbitals finds, with both on a starting guess that a learned potential had relaxed and DFT hadn't."]}}